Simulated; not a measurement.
{"formula": "MgAm2(BO3)2", "space_group": "C2/m", "property": "Bader charges", "method": {"name": "r²SCAN, with Bader's analysis of the density", "program": "our DFT code", "known_error": "In our tests on over 100 crystals, our DFT code's and VASP's mean charges of an element differed by 0.01 e in the median, and by about 0.3 e at most, in perchlorates, where our DFT code's match a calculation with all the electrons."}, "notes": ["A Bader charge is not an oxidation state: in a salt it's usually smaller, and in an alloy it also counts how the atoms share the space.", "Our own script averages the atoms' charges, and gives any maximum of the density on a bond between two like atoms of a non-metal or metalloid to those atoms.", "The values leave out spin–orbit coupling.", "The remaining notes are on the crystal's structure and ground state.", "Nearly all the compounds of Am from which the hull is built are copies of like elements' compounds, so a missing competing phase is likelier than usual.", "A partly filled 5f shell has several states in r²SCAN, and a calculation can end in one that is up to 0.1 eV per atom above the lowest, with another gap and another ranking of the magnetic orders. In our tests against measurement, r²SCAN bound trivalent americium too weakly, by about 0.8 eV for each Am atom, and tetravalent by 0.4. So it can make americium divalent where it really isn't.", "The ground state's moments on americium are the spins alone, without the orbital moments that spin–orbit coupling brings. In trivalent americium, the usual kind, the orbital moment cancels the spin, so americium may really have no moment.", "r²SCAN puts the filled 5f levels of americium too high and the empty ones too low, so the real gap may be much wider than r²SCAN's, as it was by 1.5 to 2 eV in our tests of three dioxides.", "The ground state's two gaps alone don't show whether spin–orbit coupling has inverted the bands.", "With spin–orbit coupling a gap in r²SCAN is usually too narrow, unless the bands are inverted, so it needn't be nearer the real one than the gap without.", "r²SCAN can choose the wrong magnetic order, or give one to a crystal that really has none."], "values": {"mean_charges_e": {"Mg": 1.77, "Am": 1.57, "B": 2.38, "O": -1.61}, "mean_basin_volumes_Å3": {"Mg": 4.6, "Am": 19.4, "B": 1.6, "O": 13.2}}, "structure": {"cell": {"a": 9.114, "b": 5.153, "c": 6.125, "beta": 118.88}, "sites": [["Mg", "2a", 0, 0, 0], ["Am", "4i", 0.208, 0, 0.6738], ["B", "4i", 0.4342, 0, 0.2287], ["O", "4i", 0.267, 0, 0.1612], ["O", "8j", 0.0214, 0.269, 0.2642]], "relaxed_in": "r²SCAN", "starting_structure": "a guess, made by putting other elements into another crystal's structure, with its cell estimated from like compounds, by learned potentials and a fit to DFT's volumes"}, "ground_state": {"method": "r²SCAN", "program": "our DFT code", "energy_above_hull_meV_per_atom": 31, "magnetic_order": "ferromagnetic"}, "run_times": {"this_property": ["Our DFT code, r²SCAN single point with Bader charges (11 atoms, 294 k-points, spin-polarised): 27 s on 16 vCPUs (Intel Xeon)."]}}